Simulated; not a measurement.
{"film": "amorphous In–Ga–Zn oxide (In:Ga:Zn = 1:2:1)", "defect": "one H in an oxygen vacancy", "method": "Plane-wave PAW DFT in VASP 6.6.1, with the potentials In_d, Ga_d_GW, Zn, O and H, at 450 eV, in a periodic amorphous cell of about 72 metal atoms, made self-consistent at the one k-point (¼, ¼, ¼). Each run begins with a rough one in PBEsol, which in a charged cell gives a BRMIX warning, as it starts from neutral atoms. Every run is a single point at a structure that r²SCAN relaxed in our DFT code, in a cell that a learned potential had quenched. A defect's structure is a minimum from a search about one site. It needn't be the lowest there, nor its charge the stable one. The cell has one defect for about 100 O, and a uniform background cancels any charge. Its O are matched to the perfect film's by the least movement, which also names any vacant site, and a distance from the defect is from the nearest of that site and its H. r²SCAN and LAK are meta-GGAs, and HSE06 is a screened hybrid. A quadrupole coupling, as NMR sees it, is C_Q = eQV_zz/h, where V_zz is the largest principal value in size of the electric field gradient at the nucleus, with the atoms at rest and no spin. η is that tensor's asymmetry, from 0 to 1, and near 1 the sign of C_Q means little. Q is 2.85783 for ²H, −25.58 for ¹⁷O, 772 for ¹¹⁵In, 107 for ⁷¹Ga and 122 for ⁶⁷Zn, in mb (Pyykkö, Mol. Phys. 116, 1328, 2018), the last good to 8%. The cores are frozen, so their polarisation is left out. The atoms described are any H, any hydroxyl's O, the nearest metal to any H on metal and, where electrons are trapped, the nearby metal or pair of metals whose spheres gain most s electrons in r²SCAN. Beside an H, those must also match the metals that hold the electrons in our DFT code. If that leaves no O or no metal, the most changed one is added, which is that within 4 Å whose 1s level the defect moves most, up or down. In, Ga and Zn count as bonded to O within 2.65, 2.35 and 2.5 Å, and to H within 2.45, 2.2 and 2.25, and H to O within 1.3.", "film's_making": "The film is modelled by 8 cubic, periodic and stoichiometric cells of 171 atoms, with no surface and no hydrogen of their own. A learned potential cooled each from a melt, at 10 K/ps from 1,900 to 700 K, at no pressure. r²SCAN relaxed the cells to zero pressure, though a cube keeps a shear stress of about 1 GPa, and aged them: it put a vacancy (neutral, and +2) or a proton at each O, or a hydride beside each metal atom, relaxed, undid that and relaxed again, and kept any form that was over 0.04 eV lower with no O–O or metal–metal bond. A wider search can still find lower ones. A sputtered or ALD film isn't made so, and its structure may differ.", "known_errors": "Against PySCF's r²SCAN with all electrons in 11 small molecules, the gradients at In, Ga and Zn were on average 10 to 12% too small with the usual potentials, and 2 to 4% with semicore ones, which free the next s and p shells. With either they were about 4% too small at O, and 3% too large at H. In four cells of amorphous InGaZnO₄, semicore potentials raised In's by 10%, Ga's by 9% and Zn's by 4%. No value here is corrected for that. In five defects' cells with the usual potentials, a cutoff of 600 eV or four k-points moved an element's in r²SCAN by under 1% on average. No larger cell was tried, and no second code has repeated a film.", "lab_check": "Against seven measured couplings of Zn, Ga and O in crystalline oxides and hydroxides, r²SCAN's median miss was 20%, which misses our bar of 15%, LAK's 20% and HSE06's 18%. r²SCAN's were 20 to 26% too small at three Ga, 43% at the one Zn, and up to 17% too large at three O. With semicore potentials, which we tried afterwards, its median miss was 18%. We found none at In or H, or in a film.", "series": "Quadrupole couplings: single H atoms in oxygen vacancies in amorphous In–Ga–Zn oxide (In:Ga:Zn = 1:2:1)", "cell": {"name": "cell 1, site 136", "atoms_with_no_defect": "In18 Ga36 Zn18 O99", "side_Å": 12.86, "film's_density_g/cm³": 5.66}, "charge": "−1", "hydrogen_is": "H on metal", "metals_about_the_vacant_site_in_the_perfect_film": "Ga3", "atoms_within_4_Å_of_the_defect_or_described_below,_by_their_numbers_in_this_cell,_xyz_in_Å": "the vacant site: -0.77 -1.02 2.06; H 170: 0.00 0.00 0.00; Ga 41: -1.93 -1.79 2.41; Ga 48: 0.17 1.54 0.32; Ga 43: 0.69 -0.57 -1.77; Zn 61: -1.88 0.65 2.30; O 162: -0.47 -3.03 2.52; Ga 42: 1.20 -2.23 2.13; O 93: 2.13 -0.78 -0.63; O 77: -0.98 -1.29 -1.95; O 89: -1.27 2.21 -0.52; O 97: 1.96 -0.61 2.21; O 151: 0.05 1.75 2.15; O 101: -3.20 -2.21 0.96; O 138: 1.42 2.48 -0.69; Zn 69: 1.22 0.85 3.40; O 143: 0.65 -0.52 4.76; O 116: 0.76 0.96 -2.86; Ga 45: -2.72 1.19 -1.04; O 121: -2.98 -2.67 3.66; O 130: -3.30 1.01 0.92; O 107: 1.50 -3.40 0.77; In 3: -2.52 -2.41 -1.03; Ga 23: 3.49 -0.21 1.10; O 129: -2.25 -0.02 5.27; Ga 46: -0.76 -0.97 5.85; Ga 39: -4.37 -0.62 0.90; O 117: -0.69 -2.79 5.50; O 148: -2.33 1.17 -2.85; O 105: -2.37 2.29 3.26; O 166: -3.71 -0.48 -1.02; Ga 19: 1.13 2.73 -2.53; O 156: 3.21 1.62 1.50; O 142: 1.55 -1.38 -3.34; Zn 58: 2.76 -2.81 -0.52; Ga 52: -0.76 -4.99 2.54", "about_this_form": ["Its H is bonded as at charge +1, and metals nearby trap the two further electrons. Except in Ga-rich films with no In, such forms nearly always lie over their site's form at +1 in HSE06, even with the Fermi level at the conduction edge."], "nuclei": [{"nucleus": "²H of atom 170", "is": "an H on metal", "neighbours_(and_how_many_O_each_metal_has)": "Ga at 1.58 Å (3 O), Ga at 1.98 Å (4 O); nearest O at 2.35 and 2.54 Å", "C_Q_MHz": {"r²SCAN": 0.071, "LAK": 0.074, "HSE06": 0.072}, "η": {"r²SCAN": 0.32, "LAK": 0.31, "HSE06": 0.34}}, {"nucleus": "¹⁷O of atom 162", "is": "the most changed O within 4 Å", "neighbours_(and_how_many_O_each_metal_has)": "Ga at 1.89 Å (4 O), Ga at 1.92 Å (3 O), Ga at 1.98 Å (5 O)", "from_the_defect_Å": 2.08, "in_the_perfect_film": "Ga at 1.85 Å (4 O), Ga at 1.87 Å (5 O), Ga at 2.05 Å (5 O), In at 2.61 Å (6 O)", "moved_from_there_Å": 0.46, "in_the_perfect_film_in_r²SCAN": {"C_Q_MHz": 4.39, "η": 0.2}, "C_Q_MHz": {"r²SCAN": 5.38, "LAK": 5.08, "HSE06": 5.54}, "η": {"r²SCAN": 0.52, "LAK": 0.55, "HSE06": 0.5}}, {"nucleus": "⁷¹Ga of atom 48", "is": "the nearest metal to an H on metal", "neighbours": "O at 1.80, 1.85 and 1.86 Å; H at 1.58 Å; nearest metal Zn at 2.98 Å", "from_the_defect_Å": 1.58, "in_the_perfect_film": "O at 1.89, 1.91, 1.93, 1.98 and 2.02 Å; nearest metal Ga at 2.75 Å", "moved_from_there_Å": 0.85, "in_the_perfect_film_in_r²SCAN": {"C_Q_MHz": 14.8, "η": 0.34}, "C_Q_MHz": {"r²SCAN": 9.6, "LAK": 9.7, "HSE06": 9.8}, "η": {"r²SCAN": 0.74, "LAK": 0.69, "HSE06": 0.72}}, {"nucleus": "⁷¹Ga of atom 41", "is": "a metal with a share of the trapped electrons", "neighbours": "O at 1.85, 1.92 and 1.97 Å; nearest metal Zn at 2.44 Å", "from_the_defect_Å": 1.44, "in_the_perfect_film": "O at 1.80, 1.84, 1.85 and 1.87 Å; nearest metal Ga at 2.90 Å", "moved_from_there_Å": 0.65, "s_electrons_gained_in_r²SCAN": 0.12, "in_the_perfect_film_in_r²SCAN": {"C_Q_MHz": 29.6, "η": 0.45}, "C_Q_MHz": {"r²SCAN": -29.8, "LAK": -31.2, "HSE06": -31.1}, "η": {"r²SCAN": 0.31, "LAK": 0.29, "HSE06": 0.32}}, {"nucleus": "⁶⁷Zn of atom 61", "is": "a metal with a share of the trapped electrons", "neighbours": "O at 1.97, 2.02 and 2.22 Å; nearest metal Ga at 2.44 Å", "from_the_defect_Å": 2.02, "in_the_perfect_film": "O at 1.93, 1.94, 2.01 and 2.04 Å; nearest metal Ga at 2.99 Å", "moved_from_there_Å": 0.49, "s_electrons_gained_in_r²SCAN": 0.1, "in_the_perfect_film_in_r²SCAN": {"C_Q_MHz": 33.7, "η": 0.25}, "C_Q_MHz": {"r²SCAN": -28.4, "LAK": -29.6, "HSE06": -29.5}, "η": {"r²SCAN": 0.91, "LAK": 0.89, "HSE06": 0.88}}], "other_atoms_within_4_Å": {"columns": "the atom (and its neighbours), its distance from the defect in Å, C_Q in MHz in the perfect film in r²SCAN, the same here in r²SCAN, LAK and HSE06, and η here in r²SCAN", "rows": ["Ga 43 (4 O and 1 H, was 5 O) 1.98 -19.0 -20.4 -20.7 -21.4 0.76", "Ga 42 (4 O, was 5 O) 2.31 23.3 -27.7 -27.8 -28.9 0.29", "O 93 (Ga2Zn2, was Ga2Zn) 2.35 3.50 -3.85 -3.70 -3.97 0.65", "O 77 (In2Ga) 2.54 4.65 5.37 5.05 5.59 0.56", "O 89 (Ga2Zn, was Ga3) 2.60 5.00 4.42 4.18 4.59 0.19", "O 97 (Ga2Zn) 2.76 3.70 5.18 4.87 5.30 0.73", "O 151 (InGaZn2) 2.78 -2.70 -3.19 -3.08 -3.29 0.26", "O 101 (In2Ga2) 2.92 2.70 2.30 2.17 2.37 0.52", "O 138 (Ga3) 2.94 4.42 5.49 5.12 5.70 0.55", "Zn 69 (4 O) 3.04 -20.8 -19.8 -20.1 -20.6 0.38", "O 143 (InGaZn) 3.09 4.40 4.47 4.15 4.69 0.71", "O 116 (Ga3) 3.12 5.31 5.35 5.01 5.56 0.39", "Ga 45 (5 O) 3.15 -11.2 26.7 26.8 27.6 0.20", "O 121 (InGa2) 3.18 3.81 3.50 3.26 3.66 0.70", "O 130 (Ga3Zn) 3.45 2.91 -2.26 -2.12 -2.28 0.90", "O 107 (GaZn3) 3.53 -2.44 -2.18 -2.06 -2.27 0.42", "In 3 (6 O) 3.63 207 195 192 205 0.96", "Ga 23 (6 O, was 5 O) 3.67 14.3 16.1 16.3 16.5 0.46", "O 129 (InGa2) 3.68 5.61 5.64 5.30 5.86 0.53", "Ga 46 (4 O) 3.79 8.2 -10.4 -10.3 -10.7 0.97", "Ga 39 (6 O) 3.81 20.1 18.3 18.5 18.7 0.48", "O 117 (InGa2) 3.86 5.73 5.74 5.33 5.95 0.54", "O 148 (InGaZn) 3.87 5.76 6.03 5.65 6.23 0.04", "O 105 (InGa2Zn) 3.87 2.98 2.61 2.53 2.62 0.87", "O 166 (InGa2Zn) 3.88 1.73 1.97 1.91 1.99 0.62", "Ga 19 (4 O) 3.89 11.1 -15.3 15.3 15.8 0.99", "O 156 (Ga2Zn, was Ga3) 3.90 3.39 4.42 4.16 4.58 0.64", "O 142 (Ga3, was Ga3Zn) 3.93 -3.34 3.95 3.78 4.08 0.83", "Zn 58 (5 O, was 4 O) 3.97 50.7 -32.2 32.8 -33.1 1.00", "Ga 52 (5 O) 4.00 -22.5 -26.8 -27.0 -27.6 0.65"]}, "run_times": ["r²SCAN ground state, with core levels and field gradients, in VASP, 2 runs (171 atoms): 694 to 797 s each on 16 vCPUs (AMD EPYC).", "LAK ground state, with core levels and field gradients, in VASP (171 atoms): 739 s on 16 vCPUs (Intel Xeon).", "HSE06 ground state, with core levels and field gradients, in VASP (171 atoms): 3,683 s on 16 vCPUs (AMD EPYC)."]}